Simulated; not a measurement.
{"formula": "MoTe2", "space_group": "P6_3/mmc", "property": "a dopant's or impurity's charge states, levels and formation energy", "of": {"defect": "Si on Mo's site"}, "series": ["Guests on Mo's site in MoTe2 (P6_3/mmc)", "Si on Mo's site in different crystals"], "results": {"r²SCAN+rVV10": {"method": {"name": "r²SCAN+rVV10 supercell at one k-point, searched from several starting structures in PBEsol, corrected for its size, and set against HSE06's band edges, with the energies of the states that are stable or nearly so from a larger supercell of 114 atoms at four k-points", "program": "VASP 6.6.1 for the supercells and the alignment of the band edges, and our DFT code for the host's permittivities, gap in HSE06 and competing phases, with our own scripts for the search, the relaxations and the size correction", "known_error": "As it's run here, against 16 measured levels of s and p elements on a site (12 in Si or Ge), this method was 0.09 eV off on average, or 7% of the gap (34% at worst), where guessing mid-gap is 31% off. That passed our mark. It gave no value for 2 more. The tests of the method as it's run here weren't blind: the calculation, and our rules for which values count, were refined after results on those cases had been seen, though nothing was fitted to them. Formation energies were checked only for 8 interstitial 3d metals in Si, and were 0.43 eV (16%) from measured ones on average, and mostly too low.", "formation_energies": "They are VASP's, all lowered by 0.03 eV, which is our DFT code's difference from it on single points at a charge of 0, each with its own elements. That is because VASP's PAW files here are lighter."}, "values": {"host_band_gap_in_HSE06_eV": 1.19, "stable_charges": [1, 0, -1, -2], "further_charges_may_be_stable": true, "transition_levels": [{"charges": "+1/0", "above_valence_band_eV": 0.26, "below_conduction_band_eV": 0.93}, {"charges": "0/-1", "above_valence_band_eV": 0.63, "below_conduction_band_eV": 0.56}, {"charges": "-1/-2", "above_valence_band_eV": 0.87, "below_conduction_band_eV": 0.32}], "formation_energy_with_fermi_level_at_valence_band_top_eV": {"+1": 2.01, "0": 2.27, "-1": 2.89, "-2": 3.76}, "formation_energy_with_fermi_level_in_mid_gap_eV": 2.27, "growth_for_these_energies": {"favours_the_defect": "most", "chemical_potentials_from_elements_at_0_K_eV": {"Si": -0.29, "Mo": -0.92}, "in_equilibrium_with": ["elemental Te", "solid MoSi₂ from the Materials Project"]}, "unpaired_electrons": {"+1": null, "0": 2, "-1": 1, "-2": 0}, "capture_of_a_carrier": {"charge_before": -1, "captures": "hole", "zero_phonon_line_eV": 0.63, "relaxation_energy_eV": 0.08, "mean_phonon_energy_meV": null, "huang_rhys_factor": null, "classical_barrier_to_nonradiative_capture_eV": null, "emission_peak_if_radiative_eV": 0.55, "emission_width_at_300_K_eV": 0.15}}, "bader_charges": {"method": "Bader's partition of r²SCAN+rVV10's density in our DFT code, on VASP's structures and spins, in units of e. They are usually much smaller than formal charges.", "by_the_cell's_charge": {"+2": {"guest": 0.42, "atom_that_it_replaces": 0.68, "nearest_neighbours": [{"element": "Mo", "count": 2, "mean_charge": 0.7, "in_the_perfect_crystal": 0.68}, {"element": "Te", "count": 4, "mean_charge": -0.28, "in_the_perfect_crystal": -0.34}]}, "+1": {"guest": 0.41, "atom_that_it_replaces": 0.68, "nearest_neighbours": [{"element": "Mo", "count": 2, "mean_charge": 0.69, "in_the_perfect_crystal": 0.68}, {"element": "Te", "count": 4, "mean_charge": -0.31, "in_the_perfect_crystal": -0.34}]}, "0": {"guest": 0.46, "atom_that_it_replaces": 0.68, "nearest_neighbours": [{"element": "Mo", "count": 2, "mean_charge": 0.69, "in_the_perfect_crystal": 0.68}, {"element": "Te", "count": 5, "mean_charge": -0.33, "in_the_perfect_crystal": -0.34}]}, "−1": {"guest": 0.5, "atom_that_it_replaces": 0.68, "nearest_neighbours": [{"element": "Mo", "count": 2, "mean_charge": 0.67, "in_the_perfect_crystal": 0.68}, {"element": "Te", "count": 5, "mean_charge": -0.37, "in_the_perfect_crystal": -0.34}]}, "−2": {"guest": 0.47, "atom_that_it_replaces": 0.68, "nearest_neighbours": [{"element": "Mo", "count": 2, "mean_charge": 0.65, "in_the_perfect_crystal": 0.68}, {"element": "Te", "count": 5, "mean_charge": -0.39, "in_the_perfect_crystal": -0.34}]}}}, "second_code": {"method": "Our DFT code repeated the stable states in r²SCAN+rVV10 as single points on VASP's structures and spins, with its own PAW files and its own energies of the elements. It then searched each for a lower electronic state, with the spin free and the atoms held. The structures, the band edges, any change in a larger supercell and any hydrogen-like estimate are taken from the first calculation, so those aren't checked.", "levels_above_valence_band": {"(+1/0)": {"VASP_eV": 0.26, "dft_eV": 0.28, "difference_as_percent_of_the_gap": 1.5}, "(0/−1)": {"VASP_eV": 0.63, "dft_eV": 0.64, "difference_as_percent_of_the_gap": 0.7}, "(−1/−2)": {"VASP_eV": 0.87, "dft_eV": 0.88, "difference_as_percent_of_the_gap": 1.0}}, "formation_energy_from_the_elements_in_mid_gap": {"VASP_eV": 2.92, "dft_eV": 2.89, "difference_as_percent": -0.9}, "search_by_charge": {"+2": "It found no state more than 0.05 eV lower.", "+1": "It found no state more than 0.05 eV lower.", "0": "It found no state more than 0.05 eV lower.", "−1": "It found no state more than 0.05 eV lower.", "−2": "It found no state more than 0.05 eV lower."}}, "g0w0": {"method": "Our DFT code ran G₀W₀ from r²SCAN, without spin–orbit coupling, on the host's own cell, with a k-mesh of 5×5×2, and on the defect's closed shells, with the supercell's 54 sites and one k-point. A closed shell's quasiparticle gives the level with the atoms held, and our own code corrects that for the cell's size, taking its charge as a point. It also adds the change that treating the layers as dielectric slabs makes to r²SCAN+rVV10's level in that cell. VASP's energy of the relaxation that follows is added where an electron leaves, and subtracted where one arrives. A level that takes several electrons at once is the mean of its steps. These levels weren't converged in the cell's size or checked against measurements, and a d or f level can depend strongly on the functional from which G₀W₀ starts.", "host's_gap_eV": 1.09, "levels": {"(−1/−2)": {"r²SCAN+rVV10's_level_as_percent_of_HSE06's_gap": 73, "G₀W₀'s_level_above_its_valence_band_eV": 0.76, "as_percent_of_its_gap": 70, "steps": [{"from_charge": -2, "to_charge": -1, "G₀W₀'s_level_with_the_atoms_held_eV": 0.82, "r²SCAN+rVV10's_relaxation_energy_eV": 0.07, "change_in_a_larger_supercell_eV": -0.13}]}}}}, "HSE06": {"method": {"name": "HSE06 supercell at one k-point, with the atoms relaxed from where r²SCAN+rVV10 left them after a search in PBEsol, and also from where the other hybrid did, and corrected for its size, with r²SCAN+rVV10's changes of energy in a larger supercell of 114 atoms at four k-points", "program": "Our DFT code, after the semilocal runs in VASP 6.6.1, with our own scripts for the search, the relaxations and the size correction", "known_error": "As it's run here, against 18 measured levels of s and p elements on a site (13 in Si or Ge), this method was 0.08 eV off on average, or 9% of the gap (36% at worst), and mostly too high, where guessing mid-gap is 32% off. That passed our mark. The tests of the method as it's run here weren't blind: the calculation, and our rules for which values count, were refined after results on those cases had been seen, though nothing was fitted to them."}, "values": {"host_band_gap_eV": 1.21, "stable_charges": null, "transition_levels": [{"charges": "+2/+1", "above_valence_band_eV": null, "below_conduction_band_eV": null}, {"charges": "+1/0", "above_valence_band_eV": 0.23, "below_conduction_band_eV": 0.97}, {"charges": "0/-1", "above_valence_band_eV": 0.56, "below_conduction_band_eV": 0.65}, {"charges": "-1/-2", "above_valence_band_eV": 0.82, "below_conduction_band_eV": 0.39}], "capture_of_a_carrier": {"charge_before": 0, "captures": "electron", "zero_phonon_line_eV": 0.65, "relaxation_energy_eV": 0.14, "mean_phonon_energy_meV": 16, "huang_rhys_factor": 8.8, "classical_barrier_to_nonradiative_capture_eV": 0.45, "emission_peak_if_radiative_eV": 0.51, "emission_width_at_300_K_eV": 0.21}}}, "DD-RSH-CAM": {"method": {"name": "DD-RSH-CAM supercell at one k-point, with the atoms relaxed from where r²SCAN+rVV10 left them after a search in PBEsol, and also from where the other hybrid did, and corrected for its size, with r²SCAN+rVV10's changes of energy in a larger supercell of 114 atoms at four k-points", "program": "Our DFT code, after the semilocal runs in VASP 6.6.1, with our own scripts for the search, the relaxations and the size correction", "known_error": "As it's run here, against 16 measured levels of s and p elements on a site (13 in Si or Ge), this method was 0.10 eV off on average, or 10% of the gap (42% at worst), and mostly too high, where guessing mid-gap is 31% off. That passed our mark. It gave no value for 2 more. The tests of the method as it's run here weren't blind: the calculation, and our rules for which values count, were refined after results on those cases had been seen, though nothing was fitted to them."}, "values": {"host_band_gap_eV": 1.14, "stable_charges": [1, 0, -1, -2], "further_charges_may_be_stable": true, "transition_levels": [{"charges": "+1/0", "above_valence_band_eV": 0.23, "below_conduction_band_eV": 0.91}, {"charges": "0/-1", "above_valence_band_eV": 0.54, "below_conduction_band_eV": 0.6}, {"charges": "-1/-2", "above_valence_band_eV": 0.8, "below_conduction_band_eV": 0.34}], "capture_of_a_carrier": {"charge_before": 0, "captures": "electron", "zero_phonon_line_eV": 0.6, "relaxation_energy_eV": 0.12, "mean_phonon_energy_meV": 16, "huang_rhys_factor": 7.8, "classical_barrier_to_nonradiative_capture_eV": 0.45, "emission_peak_if_radiative_eV": 0.48, "emission_width_at_300_K_eV": 0.19}}}}, "agreement": "The functionals r²SCAN+rVV10 and DD-RSH-CAM agree that this defect can turn positive (a donor level) or negative (an acceptor level), and that it is stable at a charge of +1, 0, −1 and −2. A level counts here however deep it is, and needn't dope the crystal. Further charges may be stable in each. The defect has no settled list of charges in HSE06. Of the levels that can be compared, (0/−1) differs most: r²SCAN+rVV10, HSE06 and DD-RSH-CAM put it 53%, 46% and 47% of the way up their gaps, and differ by 7% of the gap. Levels that aren't settled in HSE06 are left out of this comparison, and may differ more. These results aren't independent: the hybrids start from r²SCAN+rVV10's structures and spins, or from each other's, and try no other charge, and r²SCAN+rVV10 takes HSE06's band edges.", "formation_energy_from_the_elements_in_mid_gap": {"about": "The guest comes from its element at 0 K, and any atom that it replaces returns to its own, so no compound limits their chemical potentials. The Fermi level is in the middle of HSE06's gap, and each method has its own lowest charge there. The elements have r²SCAN's structures and magnetic orders in each method, but for weak moments and moves worth under 0.05 eV, and any change that r²SCAN found in a larger supercell is added in each. Unless it's noted otherwise, the r²SCAN and rev-vdW-DF2 values are VASP's, shifted by our DFT code's difference from it on single points in r²SCAN. The HSE06 value comes from the same code and supercells as its levels, with no dispersion forces. The rev-vdW-DF2 value comes from single points in VASP on r²SCAN's structures and spins, at each charge within 0.5 eV of the lowest in r²SCAN. HSE06's and rev-vdW-DF2's formation energies haven't been checked against measurements. The charge in mid-gap is 0 in r²SCAN+rVV10, −1 in rev-vdW-DF2.", "r²SCAN+rVV10": {"program": "VASP, shifted towards our DFT code", "charge": 0, "energy_eV": 2.89}, "HSE06": {"no_value": "It isn't settled in this method."}, "rev-vdW-DF2": {"program": "VASP, shifted towards our DFT code", "charge": -1, "energy_eV": 2.69}, "agreement": {"on_the_sign": "they agree", "spread_eV": 0.2, "spread_as_percent_of_the_mean_size": 7}}, "explaining_quantities": {"about": "These are for the first supercell, and the charges that came out stable, except those whose energy is only an estimate. Each functional relaxes from the last one's structure, and stops once it's predicted to gain under 8 meV more (16 in r²SCAN, after its first step), so distances may be a few hundredths of an Å off its own minimum, or still the last one's. One k-point can split bonds that should be equal, by as much as 6% for a soft centre in a narrow gap, and so a splitting of that size doesn't show a real distortion. A guest's move off its site may be false too. Orbitals are Kohn–Sham ones at the supercell's one k-point, which misses the band edges, and count from that functional's own valence-band top with no correction for the cell's charge, so they aren't transition levels. The nearest atoms needn't all be bonded.", "host_band_edges_on_r²SCAN+rVV10's_structure_with_the_mean_potentials_aligned": {"r²SCAN+rVV10": {"valence_band_top_eV": 0.0, "conduction_band_bottom_eV": 0.86}, "HSE06": {"valence_band_top_eV": -0.25, "conduction_band_bottom_eV": 0.94}}, "host_static_permittivity_in_r²SCAN_principal_values": [8.9, 20.4, 20.4], "r²SCAN+rVV10": {"moments_and_shares": "within VASP's atomic spheres", "nearest_atoms_of_the_replaced_atom_Å": {"Te": [2.71, 2.71, 2.72, 2.72, 2.72, 2.72]}, "by_charge": {"+2": {"is_settled": false, "nearest_atoms_Å": {"Te": [2.62, 2.62, 2.62, 2.62], "Mo": [2.69, 2.71]}, "guest_off_its_site_Å": 1.14, "largest_move_of_a_host_atom_Å": 0.36, "the_cell's_moment_μB": 0, "highest_filled_orbital": {"eV": -0.2, "percent_on_the_guest": 0}, "lowest_empty_orbital": {"eV": 0.14, "percent_on_the_guest": 0}}, "+1": {"is_settled": false, "nearest_atoms_Å": {"Te": [2.61, 2.61, 2.61, 2.61], "Mo": [2.69, 2.7]}, "guest_off_its_site_Å": 1.16, "largest_move_of_a_host_atom_Å": 0.37, "the_cell's_moment_μB": 1, "moment_on_the_guest_μB": 0.01, "highest_filled_orbital": {"eV": -0.08, "percent_on_the_guest": 1}, "lowest_empty_orbital": {"eV": 0.41, "percent_on_the_guest": 1}}, "0": {"nearest_atoms_Å": {"Te": [2.62, 2.62, 2.62, 2.62, 2.98], "Mo": [2.8, 2.81]}, "guest_off_its_site_Å": 0.98, "largest_move_of_a_host_atom_Å": 0.56, "the_cell's_moment_μB": 2, "moment_on_the_guest_μB": 0.01, "highest_filled_orbital": {"eV": 0.08, "percent_on_the_guest": 1}, "lowest_empty_orbital": {"eV": 0.44, "percent_on_the_guest": 2}}, "-1": {"nearest_atoms_Å": {"Te": [2.61, 2.61, 2.63, 2.63, 2.84], "Mo": [2.85, 2.86]}, "guest_off_its_site_Å": 0.92, "largest_move_of_a_host_atom_Å": 0.58, "the_cell's_moment_μB": 1, "moment_on_the_guest_μB": 0.01, "highest_filled_orbital": {"eV": 0.33, "percent_on_the_guest": 1}, "lowest_empty_orbital": {"eV": 0.73, "percent_on_the_guest": 1}}, "-2": {"no_atom_moved_in_this_functional": true, "nearest_atoms_Å": {"Te": [2.63, 2.63, 2.63, 2.63, 2.82], "Mo": [2.84, 2.86]}, "guest_off_its_site_Å": 0.93, "largest_move_of_a_host_atom_Å": 0.64, "the_cell's_moment_μB": 0, "highest_filled_orbital": {"eV": 0.61, "percent_on_the_guest": 1}, "lowest_empty_orbital": {"eV": 1.11, "percent_on_the_guest": 0}}}}, "HSE06": {"moments_and_shares": "Hirshfeld's and Voronoi's, in our DFT code", "nearest_atoms_of_the_replaced_atom_Å": {"Te": [2.7, 2.7, 2.71, 2.71, 2.71, 2.71]}, "by_charge": {"+2": {"is_settled": false, "nearest_atoms_Å": {"Te": [2.6, 2.6, 2.6, 2.61], "Mo": [2.69, 2.7]}, "guest_off_its_site_Å": 1.14, "largest_move_of_a_host_atom_Å": 0.38, "the_cell's_moment_μB": 0, "highest_filled_orbital": {"eV": -0.23, "percent_on_the_guest": 1}, "lowest_empty_orbital": {"eV": 0.38, "percent_on_the_guest": 1}}, "+1": {"is_settled": false, "nearest_atoms_Å": {"Te": [2.59, 2.59, 2.59, 2.6], "Mo": [2.68, 2.7]}, "guest_off_its_site_Å": 1.17, "largest_move_of_a_host_atom_Å": 0.39, "the_cell's_moment_μB": 1, "moment_on_the_guest_μB": 0.02, "highest_filled_orbital": {"eV": -0.26, "percent_on_the_guest": 1}, "lowest_empty_orbital": {"eV": 0.74, "percent_on_the_guest": 2}}, "0": {"is_settled": false, "nearest_atoms_Å": {"Te": [2.6, 2.6, 2.6, 2.6, 2.99], "Mo": [2.8, 2.81]}, "guest_off_its_site_Å": 1.0, "largest_move_of_a_host_atom_Å": 0.56, "the_cell's_moment_μB": 2, "moment_on_the_guest_μB": 0.04, "highest_filled_orbital": {"eV": 0.0, "percent_on_the_guest": 3}, "lowest_empty_orbital": {"eV": 0.79, "percent_on_the_guest": 4}}, "-1": {"is_settled": false, "nearest_atoms_Å": {"Te": [2.59, 2.59, 2.6, 2.61, 2.84], "Mo": [2.85, 2.87]}, "guest_off_its_site_Å": 0.93, "largest_move_of_a_host_atom_Å": 0.58, "the_cell's_moment_μB": 1, "moment_on_the_guest_μB": 0.02, "highest_filled_orbital": {"eV": 0.36, "percent_on_the_guest": 2}, "lowest_empty_orbital": {"eV": 1.09, "percent_on_the_guest": 3}}, "-2": {"is_settled": false, "nearest_atoms_Å": {"Te": [2.6, 2.6, 2.6, 2.6, 2.8], "Mo": [2.84, 2.86]}, "guest_off_its_site_Å": 0.91, "largest_move_of_a_host_atom_Å": 0.62, "the_cell's_moment_μB": 0, "highest_filled_orbital": {"eV": 0.62, "percent_on_the_guest": 2}, "lowest_empty_orbital": {"eV": 1.45, "percent_on_the_guest": 0}}}}, "DD-RSH-CAM": {"moments_and_shares": "Hirshfeld's and Voronoi's, in our DFT code", "nearest_atoms_of_the_replaced_atom_Å": {"Te": [2.7, 2.7, 2.71, 2.71, 2.71, 2.71]}, "by_charge": {"+1": {"nearest_atoms_Å": {"Te": [2.6, 2.6, 2.6, 2.6], "Mo": [2.68, 2.7]}, "guest_off_its_site_Å": 1.17, "largest_move_of_a_host_atom_Å": 0.38, "the_cell's_moment_μB": 1, "moment_on_the_guest_μB": 0.02, "highest_filled_orbital": {"eV": -0.24, "percent_on_the_guest": 2}, "lowest_empty_orbital": {"eV": 0.75, "percent_on_the_guest": 2}}, "0": {"nearest_atoms_Å": {"Te": [2.6, 2.6, 2.61, 2.61, 2.99], "Mo": [2.8, 2.81]}, "guest_off_its_site_Å": 1.0, "largest_move_of_a_host_atom_Å": 0.57, "the_cell's_moment_μB": 2, "moment_on_the_guest_μB": 0.04, "highest_filled_orbital": {"eV": 0.03, "percent_on_the_guest": 3}, "lowest_empty_orbital": {"eV": 0.74, "percent_on_the_guest": 4}}, "-1": {"nearest_atoms_Å": {"Te": [2.6, 2.6, 2.61, 2.61, 2.84], "Mo": [2.85, 2.87]}, "guest_off_its_site_Å": 0.93, "largest_move_of_a_host_atom_Å": 0.59, "the_cell's_moment_μB": 1, "moment_on_the_guest_μB": 0.02, "highest_filled_orbital": {"eV": 0.37, "percent_on_the_guest": 2}, "lowest_empty_orbital": {"eV": 1.05, "percent_on_the_guest": 3}}, "-2": {"nearest_atoms_Å": {"Te": [2.61, 2.61, 2.61, 2.61, 2.8], "Mo": [2.85, 2.87]}, "guest_off_its_site_Å": 0.91, "largest_move_of_a_host_atom_Å": 0.64, "the_cell's_moment_μB": 0, "highest_filled_orbital": {"eV": 0.56, "percent_on_the_guest": 2}, "lowest_empty_orbital": {"eV": 1.41, "percent_on_the_guest": 0}}}}}, "structure": {"host": {"relaxed_in": "r²SCAN+rVV10", "relaxed_by": "our DFT code", "cell": {"a": 3.542, "c": 14.181}, "sites": [["Mo", "2c", "1/3", "2/3", 0.25], ["Te", "4f", "1/3", "2/3", 0.6235]], "starting_structure": "a measured one from the Crystallography Open Database"}, "defect_in_r²SCAN+rVV10": {"supercell_vectors_Å": [[10.627, 0.0, 0.0], [5.313, 9.203, 0.0], [0.0, 0.0, 14.181]], "the_16_nearest_atoms_from_the_guest_by_charge_Å": {"+2, not settled": [["Te", -1.06, 1.57, 1.8], ["Te", 0.84, -1.71, -1.79], ["Te", -1.06, 1.58, -1.79], ["Te", 0.83, -1.72, 1.79], ["Mo", 0.82, 2.57, 0.0], ["Mo", 2.65, -0.58, 0.0], ["Te", -2.7, -1.57, -1.44], ["Te", -2.71, -1.58, 1.47], ["Te", 2.61, 1.5, -1.78], ["Te", 2.61, 1.5, 1.79], ["Mo", -2.87, 2.68, 0.01], ["Mo", 0.89, -3.84, 0.0], ["Mo", -4.72, -0.51, 0.01], ["Mo", -2.79, -3.85, 0.01], ["Te", 0.76, 4.52, 1.87], ["Te", 0.76, 4.52, -1.86]], "+1, not settled": [["Te", -1.07, 1.55, 1.81], ["Te", 0.81, -1.71, -1.8], ["Te", -1.07, 1.55, -1.81], ["Te", 0.81, -1.71, 1.8], ["Mo", 0.78, 2.57, 0.0], ["Mo", 2.63, -0.62, 0.0], ["Te", -2.71, -1.58, -1.43], ["Te", 2.57, 1.48, -1.77], ["Te", 2.57, 1.48, 1.78], ["Te", -2.72, -1.58, 1.44], ["Mo", -2.82, 2.6, 0.0], ["Mo", 0.84, -3.77, 0.0], ["Mo", -4.74, -0.53, 0.0], ["Mo", -2.81, -3.86, 0.0], ["Te", 0.74, 4.52, 1.88], ["Te", 0.75, 4.53, -1.87]], "0": [["Te", 1.06, -1.64, -1.74], ["Te", -0.89, 1.73, -1.75], ["Te", -0.93, 1.57, 1.89], ["Te", 0.9, -1.59, 1.88], ["Mo", 0.94, 2.63, 0.13], ["Mo", 2.76, -0.51, 0.14], ["Te", -2.38, -1.38, -1.15], ["Te", 2.73, 1.57, -1.64], ["Te", 2.71, 1.56, 1.93], ["Te", -2.74, -1.59, 2.02], ["Mo", -2.66, 2.71, 0.14], ["Mo", 1.01, -3.67, 0.13], ["Mo", -4.5, -0.48, 0.25], ["Mo", -2.65, -3.67, 0.25], ["Te", -4.37, 1.53, -1.62], ["Te", -0.86, -4.57, -1.62]], "-1": [["Te", 1.14, -1.6, -1.72], ["Te", -0.82, 1.79, -1.72], ["Te", -0.87, 1.58, 1.91], ["Te", 0.94, -1.54, 1.91], ["Te", -2.28, -1.32, -1.08], ["Mo", 1.01, 2.66, 0.18], ["Mo", 2.82, -0.46, 0.18], ["Te", 2.79, 1.61, -1.6], ["Te", 2.76, 1.59, 1.99], ["Mo", -2.59, 2.76, 0.19], ["Mo", 1.09, -3.63, 0.19], ["Te", -2.72, -1.58, 2.24], ["Mo", -4.4, -0.46, 0.33], ["Mo", -2.59, -3.59, 0.34], ["Te", -4.3, 1.55, -1.54], ["Te", -0.8, -4.51, -1.54]], "-2": [["Te", -0.89, 1.58, 1.9], ["Te", 1.13, -1.62, -1.73], ["Te", 0.93, -1.57, 1.89], ["Te", -0.84, 1.79, -1.73], ["Te", -2.26, -1.31, -1.05], ["Mo", 0.96, 2.67, 0.16], ["Mo", 2.81, -0.5, 0.16], ["Te", 2.74, 1.58, -1.61], ["Te", 2.72, 1.57, 1.95], ["Mo", -2.59, 2.71, 0.16], ["Mo", 1.05, -3.61, 0.16], ["Te", -2.75, -1.59, 2.23], ["Mo", -4.43, -0.46, 0.3], ["Mo", -2.61, -3.61, 0.31], ["Te", -4.34, 1.55, -1.56], ["Te", -0.83, -4.54, -1.56]]}}}, "notes": {"on all the methods": ["Charges from +2 to −2 were calculated, in a supercell of 54 atoms whose images lie 10.6 Å apart. There, at one mean-value k-point, away from Γ, VASP relaxed 93 defect structures with PBEsol, and then, with r²SCAN+rVV10, the best at each charge that the defect held. A relaxation stops, often at its first step in the second functional, once it is predicted to gain under 4 meV more in the first or 8 meV in the second (16 after its first step), and that gain is counted. One that runs out of steps may have up to 50 meV left. The size correction (after Kumagai and Oba) uses a static permittivity of 9 to 20 by axis. That correction takes the crystal as uniform, and served for the search's comparisons of sites, structures and spins in PBEsol and r²SCAN+rVV10, and for relaxation energies. For the formation energies and levels it was then replaced, in each functional and supercell, by a like correction for a Gaussian charge in a stack of dielectric slabs, one for each layer, with 0.5 Å of vacuum between them and the same overall permittivities. That includes a dipole across the nearest gap between layers, whose size was matched to the far atoms' potentials. None of the tests against measurements used the slabs. Of the structures in PBEsol, 60 began from random distortions, at charges of +2, +1, 0, −1 and −2. Where PBEsol left other forms near the best there, the lowest few were relaxed in r²SCAN+rVV10 too. Last, five in PBEsol began from the best structure of a nearby charge. That stage found no clearly lower state that is counted. Since the first supercell's size can decide between close structures, one more of them, at a charge of +1, was relaxed in r²SCAN+rVV10 in a larger one too. No clearly lower state came of that.", "An electron that might trap itself beside it wasn't sought.", "Only the nearest neighbours are listed, so longer bonds may be left out.", "Every value leaves out spin–orbit coupling, which in r²SCAN+rVV10 hardly changes the host's gap.", "The host was relaxed with its symmetry kept. On a coarser k-mesh that both codes took, VASP's gap with the supercell's PAW files differs from our DFT code's in HSE06 by −0.004 eV (−0.3%), and in DD-RSH-CAM by +0.008 eV (+0.7%).", "DD-RSH-CAM's share of exact exchange comes from the electronic permittivity in r²SCAN, and wasn't made self-consistent. Fitted to the screening in the random-phase approximation on r²SCAN's bands, its inverse range is 1.32 Å⁻¹.", "The search can still miss a lower structure. In 91 settled defects of a random sample, twelve further random starting structures at each charge that they held lowered the least energy at some Fermi level by over 0.1 eV in 11, in r²SCAN's first supercell. The median of those falls was 0.4 eV (17% of the gap), and the largest 1.9 eV. Counting unstable charges too, 27 of 424 states fell by over 0.1 eV. This record's values include no such further random structures.", "To scale any error here, 0.1 eV is 8.4% of this crystal's gap in HSE06. The tests and other runs of ours that the methods' notes cite mostly used earlier builds of the programs."], "on r²SCAN+rVV10": ["Aligned by the mean electrostatic potential, HSE06's valence-band top lies 0.25 eV below r²SCAN+rVV10's, and its conduction-band bottom 0.08 eV above r²SCAN+rVV10's, whose gap is 0.86 eV with the supercell's settings. Unless it is said below, a deep level stays put while those edges move, so its depth changes by that edge's shift.", "With r²SCAN+rVV10, VASP also relaxed the states that are stable or nearly so in a larger supercell, of 114 atoms whose images lie 15.4 Å apart, and corrected them likewise. That changed their energies by +0.13 eV at +1, +0.06 eV at 0, +0.04 eV at −1 and −0.09 eV at −2. In that cell they and the perfect crystal were last relaxed with four k-points in place of one, which by itself changed their energies by up to 0.02 eV. One more state was run in that cell, but at a charge of +2, a carrier that was held in the first cell didn't stay localised there by our test, which can be too strict, so its energy is less sure. The results include those changes, while the structures and the relaxation that follows a capture are the first cell's. Any other charge takes the change of the nearest one that was repeated. Counting from the valence-band top, the first cell alone gave (+2/+1) at 0.21 eV; (+1/0) at 0.33 eV; (0/−1) at 0.64 eV; (−1/−2) at 1.00 eV. Not all of that is settled. A still larger cell might move (−1/−2) by up to as much again, either way.", "At a charge of 0, with two unpaired electrons and 57% of the atoms' spin on two Mo and one Te, it has 5 Te at 2.62 to 2.98 Å and 2 Mo at 2.81 Å, where Mo had 6 Te at 2.72 Å (of which 1 Te is now 3.76 Å away), and lies 1.0 Å off the site. At a charge of −1, with one unpaired electron and 63% of the atoms' spin on two Mo, it has 5 Te at 2.61 to 2.84 Å and 2 Mo at 2.86 Å, where Mo had 6 Te at 2.72 Å (of which 1 Te is now 3.86 Å away), and lies 0.9 Å off the site. At a charge of +1, with one unpaired electron and 60% of the atoms' spin on two Mo, it has 4 Te at 2.61 Å and 2 Mo at 2.70 Å, where Mo had 6 Te at 2.72 Å (of which 2 Te are now 3.45 Å away), and lies 1.2 Å off the site. At a charge of +2, it has 4 Te at 2.62 Å and 2 Mo at 2.70 Å, where Mo had 6 Te at 2.72 Å (of which 2 Te are now 3.46 Å away), and lies 1.1 Å off the site. At a charge of −2, it has 5 Te at 2.63 to 2.82 Å and 2 Mo at 2.85 Å, where Mo had 6 Te at 2.72 Å (of which 1 Te is now 3.88 Å away), and lies 0.9 Å off the site.", "At a charge of −1 the defect can capture a hole from the valence-band top, which frees 0.63 eV. The atoms then move, by 2.5 amu^½ Å in mass-weighted distance, and give 0.08 eV to phonons, so the emission peaks at 0.55 eV. They relax too little within the cell for the phonons' energy to be told from noise, but by a classical estimate the band is 0.15 eV wide at half its height at 300 K. As it came, that energy is 14 meV, for a Huang–Rhys factor of 5.7, which is only for information. The two states' parabolas cross 0.95 eV up, which is the classical barrier to capture without light. Any error in HSE06's gap passes into these energies. With so little relaxation the barrier can't be told from noise either. In our tests of an earlier version of this method in GaN, emission peaks were 0.15 to 0.9 eV too low, or 4 to 26% of its gap. This capture's relaxation rests on one k-point in the first supercell, and has no usable check on more. ", "Each layer's mean position in its plane was held, since in a supercell one defect can make whole layers slide, as it couldn't in a large crystal. The spin isn't settled, since in the first supercell, with three unpaired electrons the charge of +1 lies only about 0.13 eV higher than with one.", "At a charge of +2 the larger supercell gave no usable energy for its lowest state, so that charge's energy and levels aren't settled. Whether a charge more positive than +1 is stable isn't known, since that turns on an energy that this method can't give.", "These numbers aren't settled, and are only for information. With the Fermi level at the valence-band top, the formation energy came out at 1.80 eV at a charge of +2. Counted from the valence-band top, the runs put the level (+2/+1) at 0.21 eV.", "The chemical potentials rest on energies at 0 K in r²SCAN+rVV10, by our DFT code, of the elements, the host and any competing phases, each relaxed within its symmetry and searched for lower magnetic states in small cells. Those phases were picked from lists of known and predicted crystals by earlier calculations and learned potentials' estimates, so one may have been missed. Unmeasured cells that seem to be only the host with a little of the guest weren't counted.", "This Si has no valence electron left to give once the defect's charge is 0, so at +2 the further holes are on the host's atoms."], "on HSE06": ["Our DFT code then relaxed the perfect cell and seven of the defect's structures in HSE06, on the same lattice but without dispersion forces. The perfect cell's atoms moved by up to 0.02 Å, which gained 0.13 eV, and the defect's structures were given the same moves beforehand. The valence-band top and the gap of 1.21 eV are HSE06's by our DFT code for the crystal's own cell, whose atoms were relaxed likewise, but on a k-mesh and with its symmetry kept. That widened the gap by 0.02 eV.", "The study in r²SCAN has these doubts. At a charge of +2 the larger supercell gave no usable energy for its lowest state, so that charge's energy and levels aren't settled. Whether a charge more positive than +1 is stable isn't known, since that turns on an energy that this method can't give. The hybrid started only from its structures and what those became in the other hybrid, so a level beside a charge of +2 isn't settled here either.", "At each structure's end our DFT code searched for a lower electronic state, with the net spin free. The atoms were held in that search, so it can miss a state that is lower only once they have moved. For the states that count it found none more than 0.03 eV lower.", "At a charge of −2 the defect was also relaxed from the structure and spin that it has in DD-RSH-CAM, which gave no clearly lower state that it holds tightly.", "With r²SCAN+rVV10, VASP also relaxed the states that are stable or nearly so in a larger supercell, of 114 atoms whose images lie 15.4 Å apart, and corrected them likewise. That changed their energies by +0.13 eV at +1, +0.06 eV at 0, +0.04 eV at −1 and −0.09 eV at −2. In that cell they and the perfect crystal were last relaxed with four k-points in place of one, which by itself changed their energies by up to 0.02 eV. One more state was run in that cell, but at a charge of +2, a carrier that was held in the first cell didn't stay localised there by our test, which can be too strict, so its energy is less sure. HSE06 wasn't run in that cell, and its energies at those charges are given the same changes. A still larger cell might move a level by up to as much again, either way. Any other charge takes the change of the nearest one that was repeated.", "As the Fermi level rises through the gap, the defect's charge seems to go from +2 to +1, then 0, then −1, then −2. (+2/+1) isn't settled, and came out 0.00 eV above the valence-band top and 1.20 eV below the conduction-band bottom. (+1/0) lies 0.23 eV above the valence-band top and 0.97 eV below the conduction-band bottom. (0/−1) lies 0.56 eV above the valence-band top and 0.65 eV below the conduction-band bottom. (−1/−2) lies 0.82 eV above the valence-band top and 0.39 eV below the conduction-band bottom.", "Counting from the valence-band top, the study from r²SCAN+rVV10's energies, in HSE06's gap of 1.19 eV on r²SCAN's structure, has (+2/+1) at 0.21 eV; (+1/0) at 0.26 eV; (0/−1) at 0.63 eV; (−1/−2) at 0.87 eV. Not all of that study's levels are settled.", "At a charge of 0, with two unpaired electrons and 68% of the atoms' spin on four Mo and one Te, it has 5 Te at 2.60 to 2.99 Å and 2 Mo at 2.81 Å, where Mo had 6 Te at 2.71 Å (of which 1 Te is now 3.76 Å away), and lies 1.0 Å off the site. At a charge of +1, with one unpaired electron and 73% of the atoms' spin on four Mo, it has 4 Te at 2.59 Å and 2 Mo at 2.69 Å, where Mo had 6 Te at 2.71 Å (of which 2 Te are now 3.43 Å away), and lies 1.2 Å off the site. At a charge of −1, with one unpaired electron and 80% of the atoms' spin on four Mo, it has 5 Te at 2.59 to 2.84 Å and 2 Mo at 2.86 Å, where Mo had 6 Te at 2.71 Å (of which 1 Te is now 3.86 Å away), and lies 0.9 Å off the site. At a charge of +2, it has 4 Te at 2.60 Å and 2 Mo at 2.70 Å, where Mo had 6 Te at 2.71 Å (of which 2 Te are now 3.43 Å away), and lies 1.1 Å off the site. At a charge of −2, it has 5 Te at 2.60 to 2.80 Å and 2 Mo at 2.85 Å, where Mo had 6 Te at 2.71 Å (of which 1 Te is now 3.87 Å away), and lies 0.9 Å off the site.", "The defect's own relaxation in HSE06 gained 0.01 eV at +2, 0.01 eV at +1, 0.02 eV at 0, 0.01 eV at −1 and 0.01 eV at −2.", "At a charge of 0 the defect can capture an electron from the conduction-band bottom, which frees 0.65 eV. The atoms then move, by 2.7 amu^½ Å in mass-weighted distance, and give 0.14 eV to phonons, so the emission peaks at 0.51 eV. By the forces that set off that motion, the phonons' mean energy is 16 meV, and so the Huang–Rhys factor is 8.8. That makes the band 0.11 eV wide at half its height in the cold, and 0.21 eV at 300 K. The two states' parabolas cross 0.45 eV up, which is the classical barrier to capture without light. Any error in HSE06's gap passes into these energies. Stiff modes rule the phonons' mean energy, so the Huang–Rhys factor is a lower bound. This hybrid's light, as it's calculated here, wasn't checked against measurement. This capture's relaxation rests on one k-point in the first supercell, and has no usable check on more. ", "Each layer's mean position in its plane was held, since in a supercell one defect can make whole layers slide, as it couldn't in a large crystal. That near the valence-band top, and at so high a charge, (+2/+1) may not lie in the gap at all, given the error of the correction for the cell's size.", "The search can miss holes that are trapped on separate anions, and the hybrid was given a further start for them only where its notes say so, on one choice of atoms. So a state with several holes may lie lower than any here, by some tenths of an eV or more, which would move or add levels on the valence band's side.", "This Si has no valence electron left to give once the defect's charge is 0, so at +2 the further holes are on the host's atoms."], "on DD-RSH-CAM": ["Our DFT code then relaxed the perfect cell and seven of the defect's structures in DD-RSH-CAM, on the same lattice but without dispersion forces. The perfect cell's atoms moved by up to 0.02 Å, which gained 0.09 eV, and the defect's structures were given the same moves beforehand. The valence-band top and the gap of 1.14 eV are DD-RSH-CAM's by our DFT code for the crystal's own cell, whose atoms were relaxed likewise, but on a k-mesh and with its symmetry kept. That widened the gap by 0.01 eV. DD-RSH-CAM's share of exact exchange falls from 100% at short range to 6% at long range, which is the inverse of the crystal's electronic permittivity, and is half way between at 0.4 Å. Where a band edge is made of d levels whose shell isn't full, DD-RSH-CAM's gap can be far too wide: by 1 to 3 eV in the monoxides from MnO to NiO (Liu et al., 2020, J. Phys.: Condens. Matter 32, 015502). In our tests it is 0.7 eV too wide in TiO₂, whose shell is empty, and in LiCoO₂, whose cobalt has no moment, it is 6.5 eV where HSE06 gives 4.2.", "The study in r²SCAN has these doubts. At a charge of +2 the larger supercell gave no usable energy for its lowest state, so that charge's energy and levels aren't settled. Whether a charge more positive than +1 is stable isn't known, since that turns on an energy that this method can't give. The hybrid started only from its structures and what those became in the other hybrid, so a level beside a charge of +2 isn't settled here either.", "At each structure's end our DFT code searched for a lower electronic state, with the net spin free. The atoms were held in that search, so it can miss a state that is lower only once they have moved. At a charge of −2 the state that counts is that search's, with opposed moments and no net spin, and lies 0.04 eV below the state with no net spin from which the search began, which is part of its gain on relaxing.", "At a charge of −2 the defect was also relaxed from the structure and spin that it has in HSE06, which gave no clearly lower state that it holds tightly.", "With r²SCAN+rVV10, VASP also relaxed the states that are stable or nearly so in a larger supercell, of 114 atoms whose images lie 15.4 Å apart, and corrected them likewise. That changed their energies by +0.13 eV at +1, +0.06 eV at 0, +0.04 eV at −1 and −0.09 eV at −2. In that cell they and the perfect crystal were last relaxed with four k-points in place of one, which by itself changed their energies by up to 0.02 eV. One more state was run in that cell, but at a charge of +2, a carrier that was held in the first cell didn't stay localised there by our test, which can be too strict, so its energy is less sure. DD-RSH-CAM wasn't run in that cell, and its energies at those charges are given the same changes. A still larger cell might move a level by up to as much again, either way. Any other charge takes the change of the nearest one that was repeated.", "As the Fermi level rises through the gap, the defect's charge goes from +1 to 0, then −1, then −2. (+1/0) lies 0.23 eV above the valence-band top and 0.91 eV below the conduction-band bottom. (0/−1) lies 0.54 eV above the valence-band top and 0.60 eV below the conduction-band bottom. (−1/−2) lies 0.80 eV above the valence-band top and 0.34 eV below the conduction-band bottom.", "Counting from the valence-band top, the study from r²SCAN+rVV10's energies, in HSE06's gap of 1.2 eV, has (+2/+1) at 0.21 eV; (+1/0) at 0.26 eV; (0/−1) at 0.63 eV; (−1/−2) at 0.87 eV. That puts (+2/+1) 0.98 eV, (+1/0) 0.93 eV, (0/−1) 0.56 eV and (−1/−2) 0.32 eV below HSE06's conduction-band bottom. Not all of that study's levels are settled.", "At a charge of 0, with two unpaired electrons and 66% of the atoms' spin on four Mo and one Te, it has 5 Te at 2.60 to 2.99 Å and 2 Mo at 2.81 Å, where Mo had 6 Te at 2.71 Å (of which 1 Te is now 3.77 Å away), and lies 1.0 Å off the site. At a charge of +1, with one unpaired electron and 83% of the atoms' spin on five Mo, it has 4 Te at 2.60 Å and 2 Mo at 2.69 Å, where Mo had 6 Te at 2.71 Å (of which 2 Te are now 3.44 Å away), and lies 1.2 Å off the site. At a charge of −1, with one unpaired electron and 78% of the atoms' spin on four Mo, it has 5 Te at 2.60 to 2.84 Å and 2 Mo at 2.86 Å, where Mo had 6 Te at 2.71 Å (of which 1 Te is now 3.86 Å away), and lies 0.9 Å off the site. At a charge of −2, it has 5 Te at 2.61 to 2.80 Å and 2 Mo at 2.86 Å, where Mo had 6 Te at 2.71 Å (of which 1 Te is now 3.88 Å away), and lies 0.9 Å off the site.", "The defect's own relaxation in DD-RSH-CAM gained 0.01 eV at +2, 0.01 eV at +1, 0.02 eV at 0, 0.02 eV at −1 and 0.05 eV at −2.", "At a charge of 0 the defect can capture an electron from the conduction-band bottom, which frees 0.60 eV. The atoms then move, by 2.6 amu^½ Å in mass-weighted distance, and give 0.12 eV to phonons, so the emission peaks at 0.48 eV. By the forces that set off that motion, the phonons' mean energy is 16 meV, and so the Huang–Rhys factor is 7.8. That makes the band 0.11 eV wide at half its height in the cold, and 0.19 eV at 300 K. The two states' parabolas cross 0.45 eV up, which is the classical barrier to capture without light. Any error in DD-RSH-CAM's gap passes into these energies. Stiff modes rule the phonons' mean energy, so the Huang–Rhys factor is a lower bound. This hybrid's light, as it's calculated here, wasn't checked against measurement. This capture's relaxation rests on one k-point in the first supercell, and has no usable check on more. ", "Each layer's mean position in its plane was held, since in a supercell one defect can make whole layers slide, as it couldn't in a large crystal.", "The search can miss holes that are trapped on separate anions, and the hybrid was given a further start for them only where its notes say so, on one choice of atoms. So a state with several holes may lie lower than any here, by some tenths of an eV or more, which would move or add levels on the valence band's side."]}, "run_times": ["HSE06 single point, with a search for lower states, in our DFT code, 2 runs (54 atoms): 388 to 598 s each on 8 vCPUs (AMD EPYC).", "HSE06 relaxation, with a search for lower states, in our DFT code, 8 runs (54 atoms): 198 to 6,377 s each on 8 vCPUs (AMD EPYC, Intel Xeon).", "HSE06 band edges of the host in our DFT code (6 atoms): 5 s on 16 vCPUs (AMD EPYC).", "HSE06 relaxation of the host's own cell in our DFT code (6 atoms): 12 s on 8 vCPUs (AMD EPYC).", "HSE06 band edges of the host in our DFT code (6 atoms): 23 s on 8 vCPUs (Intel Xeon).", "DD-RSH-CAM single point, with a search for lower states, in our DFT code (54 atoms): 519 s on 8 vCPUs (AMD EPYC).", "DD-RSH-CAM relaxation, with a search for lower states, in our DFT code, 8 runs (54 atoms): 305 to 5,627 s each on 8 vCPUs (AMD EPYC, Intel Xeon).", "DD-RSH-CAM band edges of the host in our DFT code (6 atoms): 8 s on 16 vCPUs (AMD EPYC).", "DD-RSH-CAM relaxation of the host's own cell in our DFT code (6 atoms): 12 s on 8 vCPUs (AMD EPYC).", "DD-RSH-CAM band edges of the host in our DFT code (6 atoms): 22 s on 8 vCPUs (Intel Xeon).", "DD-RSH-CAM single point, with a search for lower states, in our DFT code (54 atoms): 27 s on one H100.", "HSE06 single point of a reference in our DFT code, 2 runs (1 to 2 atoms): 7 to 11 s each on 8 vCPUs (AMD EPYC).", "r²SCAN+rVV10 single point, with a search for lower states, in our DFT code, 6 runs (54 atoms): 138 to 200 s each on 8 vCPUs (AMD EPYC).", "r²SCAN+rVV10 single point of a reference in our DFT code, 2 runs (1 to 2 atoms): 3 to 4 s each on 8 vCPUs (AMD EPYC).", "G₀W₀ of the host in our DFT code (6 atoms): 19 s on 16 vCPUs (AMD EPYC).", "G₀W₀ of a doped supercell in our DFT code, 2 runs (54 atoms): 334 to 419 s each on 16 vCPUs (Intel Xeon)."]}